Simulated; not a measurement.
{"formula": "ScGaO3", "space_group": "R-3", "property": "band gap under pressure", "method": {"name": "r²SCAN, from cells of slightly less and more volume with the shape and atoms relaxed, at 0 K", "program": "dft", "known_error": "In our tests of r²SCAN on nine mostly stiff crystals without moments, the gap's dE/d ln V was on average 1.0 eV from the measured one and its dE/dP 7 meV per GPa, though a soft crystal's error per GPa can be many times that."}, "notes": ["The remaining notes are on the crystal's structure and ground state.", "The gap in r²SCAN is typically 20 to 30% too narrow, by our tests."], "caution": "The crystal's structure or ground state is in some doubt; see the notes after the results.", "structure": {"cell": {"a": 5.157, "c": 13.856}, "sites": [["Sc", "6c", 0, 0, 0.141], ["Ga", "6c", 0, 0, 0.3519], ["O", "18f", 0.0158, 0.3099, 0.2529]], "relaxed_in": "r²SCAN", "starting_structure": "a calculated one from the Alexandria database"}, "values": {"gap_slope_with_pressure_meV_per_GPa": 20.4, "gap_slope_with_log_volume_eV": -4.23, "least_direct_gap_slope_with_log_volume_eV": -4.11, "hydrostatic_bulk_modulus_GPa": 208}, "ground_state": {"method": "r²SCAN", "program": "dft", "energy_above_hull_meV_per_atom": 56, "band_gap_eV": 4.9, "magnetic_order": "none"}, "notes_on_the_results": {"notes": ["With 2% less and more volume (steps of 0.02 in ln V), and the shape and atoms relaxed, the pressure changes by +4.33 and −3.99 GPa, which is a bulk modulus of 208 GPa. Each 1% of volume changes a by 0.29% and c by 0.43%.", "The r²SCAN gap changes by +83 meV when squeezed and by −86 meV when stretched, so dE/d ln V is −4.23 eV and dE/dP is 20.4 meV per GPa.", "The least direct gap changes by +81 meV when squeezed and by −84 meV when stretched, so its dE/d ln V is −4.11 eV and its dE/dP is 19.8 meV per GPa.", "The remaining notes are on the crystal's structure and ground state.", "The crystal lies 56 meV per atom above another structure of this formula, one from the Materials Project in space group P6_3cm."]}, "run_times": {"this_property": ["r²SCAN relaxation in a fixed cell, 5 runs (10 atoms, 7×7×7 k-mesh): from 4 s (1 step) to 12 s (4 steps) on 16 vCPUs, summing to 37 s.", "r²SCAN single point with band energies, 3 runs (10 atoms, 98 k-points): from 6 s (bands at 55 k-points) to 8 s (bands at 45 k-points) on 4 vCPUs (AMD EPYC), summing to 21 s.", "Together these used 11 vCPU-minutes."]}}